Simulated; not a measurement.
{"formula": "Sr3RhGe3", "space_group": "Cmcm", "property": "Bader charges", "method": {"name": "r²SCAN, with Bader's analysis of the density", "program": "our DFT code", "known_error": "In our tests on over 100 crystals, our DFT code's and VASP's mean charges of an element differed by 0.01 e in the median, and by about 0.3 e at most, in perchlorates, where our DFT code's match a calculation with all the electrons."}, "notes": ["Sites are numbered by element in the order of the structure's list, and are given only where an element's atoms differ by 0.05 e or more.", "A Bader charge is not an oxidation state: in a salt it's usually smaller, and in an alloy it also counts how the atoms share the space.", "Our own script averages the atoms' charges, and gives any maximum of the density on a bond between two like atoms of a non-metal or metalloid to those atoms.", "Electrons between the atoms, as in an electride, count as an atom's unless the density has a maximum there."], "structure": {"cell": {"a": 4.391, "b": 11.331, "c": 14.137}, "sites": [["Sr", "4c", 0, 0.0115, 0.25], ["Sr", "8f", 0, 0.2715, 0.602], ["Rh", "4a", 0, 0, 0], ["Ge", "4c", 0, 0.3087, 0.25], ["Ge", "8f", 0, 0.4402, 0.0854]], "relaxed_in": "r²SCAN", "starting_structure": "a calculated one from the Alexandria database"}, "values": {"mean_charges_e": {"Sr": 1.31, "Rh": -0.91, "Ge": -1.01}, "charges_of_unlike_sites_e": {"Ge1": -1.4, "Ge2": -0.81}, "mean_basin_volumes_Å3": {"Sr": 20.3, "Rh": 28.1, "Ge": 29.0}}, "ground_state": {"method": "r²SCAN", "program": "our DFT code", "energy_above_hull_meV_per_atom": 120, "magnetic_order": "none"}, "run_times": {"this_property": ["Our DFT code, r²SCAN single point with Bader charges (14 atoms, 288 k-points): 21 s on 16 vCPUs (Intel Xeon)."]}}